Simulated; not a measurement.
{"formula": "Rb2Na3CuAs2", "space_group": "P6_3/mmc", "property": "relaxed structure and formation energy", "method": {"name": "r²SCAN+rVV10", "program": "dft"}, "notes": ["A learned potential took the relaxation's first steps, and DFT finished it. No distortion of lower symmetry was looked for, except any that an order of spins or orbitals brings, so the crystal may be unstable against one.", "The hull is built from a list of measured and predicted phases of these elements, in the same method. Most of those were relaxed by a learned potential and then loosely by DFT, which in a few left the potential's cell as it was.", "In our tests the cohesive energies of 22 transition metals missed by 0.4 eV per atom on average, and a compound carries its elements' errors in proportion.", "A label such as Na1 counts that element's sites, in the structure's order.", "The formation energy is relative to bcc Rb, bcc Na, fcc Cu and grey As.", "Our list of phases has no other structure of this formula, so none was compared."], "caution": "Some of these results are doubtful; see the notes after them.", "structure": {"cell": {"a": 5.208, "c": 19.663}, "sites": [["Rb", "4f", "1/3", "2/3", 0.0521], ["Na", "2c", "1/3", "2/3", 0.25], ["Na", "4e", 0, 0, 0.1609], ["Cu", "2d", "1/3", "2/3", 0.75], ["As", "4f", "1/3", "2/3", 0.6349]], "relaxed_in": "r²SCAN+rVV10", "before_relaxation": {"source": "a calculated one, made by putting other elements into a structure from the Materials Project or the Crystallography Open Database and relaxing it with the learned potential PET-OMat", "space_group": "P6_3/mmc", "cell": {"a": 5.275, "c": 20.323}, "sites": [["Rb", "4f", "1/3", "2/3", 0.0571], ["Na", "2c", "1/3", "2/3", 0.25], ["Na", "4e", 0, 0, 0.1625], ["Cu", "2d", "1/3", "2/3", 0.75], ["As", "4f", "1/3", "2/3", 0.6366]]}}, "values": {"formation_energy_eV_per_atom": -0.439, "energy_above_hull_meV_per_atom": 40, "cohesive_energy_eV_per_atom": 2.35, "band_gap_eV": 0.52, "gap_is_direct": true, "least_direct_gap_eV": 0.52, "density_g_per_cm3": 3.26, "volume_Å3_per_atom": 28.86, "magnetic_order": "none", "dimensions_of_bonding": 3, "is_polar": false, "nearest_neighbours_Å": {"Cu–As": 2.26, "Na–Cu": 3.01, "Na–As": 3.05, "Rb–As": 3.42}, "neighbours": {"Rb": "4 As (3 at 3.42 and 1 at 3.68 Å), 3 Rb at 3.64 Å and 4 Na (3 at 3.69 and 1 at 3.89 Å) [RbAs₄ tetrahedron, angles 99 to 118°]", "Na1": "3 Cu at 3.01 Å, 6 Na at 3.48 Å and 2 Rb at 3.89 Å", "Na2": "3 As at 3.05 Å, 3 Cu at 3.48 Å and 4 Na (3 at 3.48 and 1 at 3.50 Å)", "Cu": "2 As at 2.26 Å (180° apart) and 3 Na at 3.01 Å", "As": "1 Cu at 2.26 Å, 3 Na at 3.05 Å and 4 Rb (3 at 3.42 and 1 at 3.68 Å) [AsCuNa₃Rb₄ cube]"}, "lowest_mixture_of_other_formulas": [{"formula": "Na3As", "space_group": "P6_3/mmc", "share_of_atoms": 0.5, "formation_energy_eV_per_atom": -0.544, "structure_is_from": "the Materials Project"}, {"formula": "Rb2CuAs", "space_group": "Cmcm", "share_of_atoms": 0.5, "formation_energy_eV_per_atom": -0.414, "structure_is_by_analogy": true}], "energy_above_that_mixture_meV_per_atom": 40}, "notes_on_the_results": {"notes": ["With a gap as narrow as this crystal's, r²SCAN+rVV10 can put the wrong valley lowest, as it does in Ge.", "Through its 3 As, Na2 shares corners with 6 Na (Na–As–Na 117°). That count leaves out Rb and Cu.", "No moments survive from a start with parallel spins.", "The band gap is direct, at Γ.", "At its size, the gap in r²SCAN+rVV10 is typically 20 to 40% too narrow, by our tests, and can be under half the real one."], "on_the_method": {"known_error": "On compounds with a large volume per atom in our tests, it missed measured formation enthalpies by 0.06 eV per atom and volumes by 1.7% on average. Its competing phases and elements may have used any of our builds. Put on one zero, their energies agreed within 0.13 meV per atom in nine of ten, but about one magnetic run in fifty ended in another state."}}, "run_times": {"relaxation_and_ground_state": ["The learned potential PET-MAD, first guess at the structure, which DFT may not use (16 atoms): 12 s on 4 vCPUs (AMD EPYC).", "r²SCAN+rVV10 single point, 3 runs (16 atoms): from 24 s (98 k-points) to 47 s (96 k-points) on 4 vCPUs (Intel Xeon), summing to 1.7 min.", "r²SCAN+rVV10 relaxation (16 atoms, 72 k-points, 5 steps): 11 s on 16 vCPUs (Intel Xeon).", "r²SCAN+rVV10 single point with band energies (16 atoms, 72 k-points, bands at 46 k-points): 12 s on 16 vCPUs (Intel Xeon).", "r²SCAN+rVV10 single point with band energies (16 atoms, 72 k-points, bands at 3 k-points): 46 s on 4 vCPUs (Intel Xeon).", "Together these used 17 vCPU-minutes."]}}